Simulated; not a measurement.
{"title": "On MgF₂(110), B(CH₃)₃ hands one CH₃ to one Mg atom, and leaves with one of the surface's halogen atoms", "sort": "barrier of a ligand exchange", "process": "A model of a step in thermal atomic layer etching. Materials and reagents are varied systematically, so this pair needn't be a known or workable etch.", "equation": "F* + B(CH₃)₃ → CH₃* + BF(CH₃)₂", "notation": "A star marks what is bound to the surface. Each gas is the one written molecule, though some would condense or form dimers, as those of Al and Ga do strongly.", "surface": "MgF₂(110). The reacting atom is one of the top Mg atoms, chosen for its low coordination. It starts with 5 F as neighbours, of which no F is terminal. Only paths that hand the ligand to that atom were searched.", "series": [{"series": "On fluorides and fluorinated surfaces, B(CH₃)₃ hands one CH₃ to a metal atom, and leaves with one of the surface's halogen atoms", "what_changes": "the surface", "here": "MgF₂(110)"}, {"series": "On the (110) face of a rutile difluoride, B(CH₃)₃ hands one CH₃ to a metal atom, and leaves with one of the surface's halogen atoms", "what_changes": "the compound", "here": "MgF₂"}, {"series": "On MgF₂(110), a reagent hands one CH₃ to one Mg atom, and leaves with one of the surface's halogen atoms", "what_changes": "the reagent", "here": "B(CH₃)₃"}, {"series": "On MgF₂(110), M(CH₃)₃ hands one CH₃ to one Mg atom, and leaves with one of the surface's halogen atoms", "what_changes": "the central atom M", "here": "B"}, {"series": "On MgF₂(110), BL₃ hands one L to one Mg atom, and leaves with one of the surface's halogen atoms", "what_changes": "the ligand L", "here": "CH₃"}], "method": {"slab": "The slab was cut from the crystal, at r²SCAN+rVV10's lattice, as a stoichiometric and nonpolar one whose ending the learned potential PET-MAD chose. Both its sides were relaxed in r²SCAN+rVV10 before its lowest atoms were held. For this record DFT relaxed all but the 40 held atoms of the slab's 144 (Mg₄₈F₉₆), in a periodic cell of 13.02 by 13.78 Å at 62° (1.58 nm²) that is 25 Å high.", "dft": "Plane-wave PAW DFT, with a cutoff of 570 eV (around which the plane waves fade out), the Γ point alone, Gaussian smearing of 0.02 eV and a dipole correction. Each gas is one molecule in a box, at the same cutoff. Structures were converged on r²SCAN+rVV10's own forces, to 0.03 eV/Å unless a doubt says otherwise, by our optimiser, in which a learned potential only chooses the next point. Each energy is then a single point with a search for lower electronic states, magnetic ones included. The values in HSE06-D3(BJ), rev-vdW-DF2, RPBE and ωB97M-V are such single points on r²SCAN+rVV10's structures, and not those methods' own minima or saddles. RPBE has no dispersion term, so can put a state that dispersion binds, as it does a large adsorbed molecule, far too high.", "search": "Paths were searched with the potential PET-MAD (PET-MAD-S 1.6, learned from r²SCAN without spin), with D3(BJ) added. From 48 choices of reacting atoms it relaxed 219 poses with the bonds half made, tried to climb from 14 of them to saddles, and drove the bonds from 20 other starts, and found 20 paths, repeats included. The choices were of these sorts: B goes to a bridging F that isn't bonded to that Mg atom; B goes to a bridging F of the same Mg atom. One of the lowest paths was then tried in DFT. Each saddle has a negative curvature in DFT, and was followed down on both sides. A lower path, or another reaction altogether, may exist. Any barrier between the gas and the path's start wasn't searched for in DFT. Where a path's products lie above its saddle, it was ranked mostly by their energy in the potential. The potential also searched for deeper bound states, from about 30 starts in which the ligand had already passed. In r²SCAN+rVV10, none had a rise to the products over 0.1 eV above the path's largest.", "zero_point_terms": "They are harmonic, from the vibrations of 16 atoms at and around the reacting bonds, with all the others held. None is given for a value whose free molecule isn't wholly among those atoms.", "warnings": "The optimiser's points go through the program's interface for dynamics, which can warn of a trajectory's energy whenever the search jumps to an unrelated structure. A real change of electronic state at a given structure shows against its single point, and is then listed as a doubt."}, "known_errors": ["This sort missed our check against the temperatures at which chlorosilanes begin to exchange Cl for F on fluoride powders, which tests only an order. Over 14 cases, the path's highest point over the free reagent in r²SCAN+rVV10 put 16 of 22 like pairs (73%) in the measured order, where the mark was 75% and chance gives 50%. No other reagent or sort of surface was tested. Si(CH₃)₄, which doesn't react, lay above SiCl₄ on 5 of the 5 fluorides that have both values, where the mark was 5 of 6. No single step's measured barrier was found.", "A search with twice the effort and another seed led DFT to a highest saddle or a product over 0.1 eV lower in 8 of 28 repeated cases (by up to 1.19 eV), and to another sort of outcome in 3. On bare oxides alone, it found a lower one in 4 of 7. A finer k-mesh changed 14 cases' energies by 0.003 eV on average (0.4% of their mean size), and by at most 0.01.", "Molecules and crystals passed our check of the changes between like cases, against measured or tabulated enthalpies, which include the vibrations that these energies lack. r²SCAN+rVV10's mean errors, with their shares of the enthalpies' mean size, were 0.17 eV (5%) for 19 sublimations of halides, 0.10 eV (9%) for 13 gaseous dimers and adducts, 0.31 eV (33%) for 9 gas reactions that each exchange two to four F for Cl (half of it from InF₃ alone) and 0.33 eV (35%) for 4 reactions that form gaseous acetylacetonates. In the first two groups its values mostly lie above the enthalpies. On r²SCAN+rVV10's structures the four shares were 4, 8, 50 and 52% in HSE06-D3(BJ); 11, 10, 39 and 46% in rev-vdW-DF2; 43, 42, 41 and 53% in RPBE; 4, 5, 35 and 24% in ωB97M-V.", "Energies are electronic ones, extrapolated to no smearing, with no zero-point, thermal or entropy terms and no spin–orbit coupling. They hold for this slab and coverage, and the slab's size wasn't varied for this case."], "doubts": ["Some of these results are doubtful; see the notes after them."], "reacting_bonds": {"site_and_mechanism": "B goes to a bridging F that isn't bonded to that Mg atom", "bonds_to_form": ["C154–Mg47", "B145–F130"], "bonds_to_break": ["B145–C154"]}, "outcome": "One saddle was found on the path. The step's largest rise is from the path's start to the products apart.", "values": [{"quantity": "barrier", "definition": "The energy of the saddle less that of the path's start.", "eV": {"r²SCAN+rVV10": 2.21, "HSE06-D3(BJ)": 2.27, "rev-vdW-DF2": 2.11, "RPBE": 2.19, "ωB97M-V": 2.25}, "agreement": "The slab's 4 methods with dispersion span 0.16 eV, or 7% of r²SCAN+rVV10's value.", "zero_point_term_to_add_eV": {"r²SCAN+rVV10": -0.09}}, {"quantity": "saddle's energy from the gas", "definition": "The energy of the saddle less that of the reactants apart. It's negative where the saddle lies below the gas's level.", "eV": {"r²SCAN+rVV10": 1.39, "HSE06-D3(BJ)": 1.47, "rev-vdW-DF2": 1.49, "RPBE": 2.41, "ωB97M-V": 1.45}, "agreement": "The slab's 4 methods with dispersion agree on the sign, and span 0.10 eV, or 7% of r²SCAN+rVV10's value. RPBE, without dispersion, has the same sign as r²SCAN+rVV10."}, {"quantity": "reverse barrier", "definition": "The energy of the saddle less that of the path's end.", "eV": {"r²SCAN+rVV10": 0.17, "HSE06-D3(BJ)": 0.22, "rev-vdW-DF2": 0.17, "RPBE": 0.26, "ωB97M-V": 0.27}, "agreement": "The slab's 4 methods with dispersion span 0.10 eV, or 59% of r²SCAN+rVV10's value.", "zero_point_term_to_add_eV": {"r²SCAN+rVV10": -0.01}}, {"quantity": "largest rise", "definition": "Each method's own largest rise from one state to a later one, between the reactants and the products, among the states that it calculated. In r²SCAN+rVV10 it's from the path's start to the products apart.", "eV": {"r²SCAN+rVV10": 3.23, "HSE06-D3(BJ)": 3.13, "rev-vdW-DF2": 2.93, "RPBE": 2.41, "ωB97M-V": 3.12}, "agreement": "The slab's 4 methods with dispersion span 0.30 eV, or 9% of r²SCAN+rVV10's value."}, {"quantity": "adsorption energy", "definition": "The energy of the path's start less that of the reactants apart. It's negative where the gas binds, before it reacts. Only places near the reacting sites were searched.", "eV": {"r²SCAN+rVV10": -0.83, "HSE06-D3(BJ)": -0.8, "rev-vdW-DF2": -0.62, "RPBE": 0.23, "ωB97M-V": -0.8}, "agreement": "The slab's 4 methods with dispersion agree on the sign, and span 0.21 eV, or 25% of r²SCAN+rVV10's value. RPBE, without dispersion, has the opposite sign to r²SCAN+rVV10."}, {"quantity": "reaction energy", "definition": "The energy of the products apart less that of the reactants apart. It's negative where the step releases energy. The surface after was relaxed from this path's end, and may not be in its lowest form.", "eV": {"r²SCAN+rVV10": 2.4, "HSE06-D3(BJ)": 2.33, "rev-vdW-DF2": 2.3, "RPBE": 2.4, "ωB97M-V": 2.33}, "agreement": "The slab's 4 methods with dispersion agree on the sign, and span 0.10 eV, or 4% of r²SCAN+rVV10's value. RPBE, without dispersion, has the same sign as r²SCAN+rVV10."}, {"quantity": "reaction energy before anything leaves", "definition": "The energy of the path's end less that of the reactants apart.", "eV": {"r²SCAN+rVV10": 1.22, "HSE06-D3(BJ)": 1.25, "rev-vdW-DF2": 1.32, "RPBE": 2.15, "ωB97M-V": 1.18}, "agreement": "The slab's 4 methods with dispersion agree on the sign, and span 0.14 eV, or 11% of r²SCAN+rVV10's value. RPBE, without dispersion, has the same sign as r²SCAN+rVV10."}, {"quantity": "desorption energy of what leaves", "definition": "The energy of the products apart less that of the path's end. It includes the surface's relaxation afterwards, and no barrier to it was searched for.", "eV": {"r²SCAN+rVV10": 1.19, "HSE06-D3(BJ)": 1.08, "rev-vdW-DF2": 0.98, "RPBE": 0.25, "ωB97M-V": 1.15}, "agreement": "The slab's 4 methods with dispersion agree on the sign, and span 0.21 eV, or 18% of r²SCAN+rVV10's value. RPBE, without dispersion, has the same sign as r²SCAN+rVV10."}, {"quantity": "reaction energy once the surface has settled", "definition": "The same equation's energy, with the surface after in the lowest form that a separate search found for the ligand on that atom. It was relaxed by DFT, at a cutoff of 570 eV throughout, and no path to it was calculated. This record's doubts don't cover that form. In the search for that form, DFT met a form 0.51 eV lower in which a ligand was no longer bonded to the reacting atom.", "eV": {"r²SCAN+rVV10": 1.93, "rev-vdW-DF2": 1.89, "RPBE": 2.0, "HSE06-D3(BJ)": 1.86, "ωB97M-V": 1.89}, "agreement": "The slab's 4 methods with dispersion agree on the sign, and span 0.07 eV, or 4% of r²SCAN+rVV10's value. RPBE, without dispersion, has the same sign as r²SCAN+rVV10."}], "rate_constants": {"about": "log₁₀ of rates in s⁻¹ over one saddle at one site, by harmonic transition-state theory. Each takes its method's energies, and r²SCAN+rVV10's quantum vibrations of the atoms that the zero-point terms cover, with those under 50 cm⁻¹ raised to that. The spread is that of the methods with dispersion. It isn't the whole error, since tunnelling, other paths, anharmonic motion and the other atoms' entropy are left out. None is given where a barrier is too low for the theory, or from a molecule that the method binds by under 3kT. They haven't been checked against measurements, and aren't rates of growth or etching.", "tables": [{"of": "From the path's start over the saddle. The molecule can desorb instead, so this doesn't rank gases by how readily they react. The products lie above this saddle, so the whole step can be far slower.", "rates": [{"celsius": 150, "log10_per_second": {"r²SCAN+rVV10": -12.6, "HSE06-D3(BJ)": -13.4, "rev-vdW-DF2": -11.5, "RPBE": null, "ωB97M-V": -13.0}, "spread_in_decades": 1.9}, {"celsius": 250, "log10_per_second": {"r²SCAN+rVV10": -7.7, "HSE06-D3(BJ)": -8.3, "rev-vdW-DF2": -6.8, "RPBE": null, "ωB97M-V": -8.0}, "spread_in_decades": 1.5}, {"celsius": 350, "log10_per_second": {"r²SCAN+rVV10": -4.3, "HSE06-D3(BJ)": -4.8, "rev-vdW-DF2": -3.6, "RPBE": null, "ωB97M-V": -4.6}, "spread_in_decades": 1.2}]}, {"of": "Backwards from the path's end over the saddle. The molecule can desorb instead, so this doesn't rank gases by how readily they react.", "rates": [{"celsius": 150, "log10_per_second": {"r²SCAN+rVV10": 10.3, "HSE06-D3(BJ)": 9.8, "rev-vdW-DF2": 10.3, "RPBE": 9.2, "ωB97M-V": 9.2}, "spread_in_decades": 1.1}, {"celsius": 250, "log10_per_second": {"r²SCAN+rVV10": 10.7, "HSE06-D3(BJ)": 10.3, "rev-vdW-DF2": 10.7, "RPBE": 9.8, "ωB97M-V": 9.8}, "spread_in_decades": 0.9}, {"celsius": 350, "log10_per_second": {"r²SCAN+rVV10": 11.0, "HSE06-D3(BJ)": 10.6, "rev-vdW-DF2": 11.0, "RPBE": 10.2, "ωB97M-V": 10.2}, "spread_in_decades": 0.8}]}]}, "notes": ["The potential also found a route to the products apart with no saddle, whose top it puts at +2.0 eV, so the gas may be able to leave without crossing this one."], "states": {"about": "All of these are r²SCAN+rVV10's, unless a key names another method. An atom's number is its place in the cell, and a bonded neighbour is any atom within about 1.3 times the sum of the covalent radii, which at a saddle can be a mere contact. Energies count from the surface before the step, with any arriving gas far away. An imaginary wavenumber is from DFT's curvature along a direction that the optimiser's model gave, so its size is a lower limit. Stiff vibrations are the harmonic ones above 1300 cm⁻¹, of the atoms around the reacting bonds alone. A slab's gap and edges are those of the whole thin slab at its k-points, surface states and underside included, so they aren't the material's own. Where a molecule has no bound empty level, its LUMO is a state of its box. The dipole is the whole cell's, and is positive where its positive end is on top.", "in_order": [{"state": "the surface before the step", "is": "a minimum", "bonded_neighbours_Å": {"Mg47": "F111 1.91, F96 1.96, F128 1.96, F121 1.96, F118 1.96", "F130": "Mg24 1.90, Mg22 1.90"}, "bader_charges_e": {"Mg47": 1.8, "F130": -0.89}, "gap_eV": {"r²SCAN+rVV10": 6.8, "HSE06-D3(BJ)": 8.13}, "band_edges_from_the_vacuum_eV": {"r²SCAN+rVV10": {"highest_filled": -9.2, "lowest_empty": -2.39}, "HSE06-D3(BJ)": {"highest_filled": -10.34, "lowest_empty": -2.21}}, "dipole_e_Å": 0.0}, {"state": "the arriving gas", "is": "a molecule of BC₃H₉", "lengths_Å": {"B145–C154": 1.57}, "stiff_vibrations_per_cm": [1314, 1444, 1467, 3000, 3059, 3099], "bonded_neighbours_Å": {"B145": "C154 1.57, C146 1.57, C150 1.57", "C154": "H155 1.09, H157 1.09, H156 1.10, B145 1.57"}, "bader_charges_e": {"B145": 2.08, "C154": -0.67}, "homo_lumo_gap_eV": {"r²SCAN+rVV10": 6.66, "HSE06-D3(BJ)": 7.56}}, {"state": "the path's start", "is": "a minimum", "energy_eV": -0.83, "lengths_Å": {"C154–Mg47": 4.18, "B145–F130": 3.46, "B145–C154": 1.58}, "stiff_vibrations_per_cm": [1481, 1511, 2966, 3045, 3062], "bonded_neighbours_Å": {"Mg47": "F111 1.91, F121 1.95, F96 1.95, F128 1.96, F118 1.96", "F130": "Mg24 1.91, Mg22 1.91", "B145": "C146 1.56, C154 1.58, C150 1.58", "C154": "H156 1.10, H155 1.10, H157 1.10, B145 1.58, Mg48 2.68"}, "bader_charges_e": {"Mg47": 1.8, "F130": -0.89, "B145": 2.08, "C154": -0.73, "sum over the atoms from the gas": 0.03}, "gap_eV": {"r²SCAN+rVV10": 6.03, "HSE06-D3(BJ)": 6.93}, "dipole_e_Å": 0.41, "other_bonds_since_the_reactants": "Mg27–C150 and Mg48–C154 formed"}, {"state": "the saddle", "is": "a saddle", "energy_eV": 1.39, "lengths_Å": {"C154–Mg47": 2.28, "B145–F130": 1.51, "B145–C154": 2.44}, "angles_deg": {"B145–C154–Mg47": 133, "C154–B145–F130": 99}, "imaginary_wavenumber_per_cm": 163, "stiff_vibrations_per_cm": [1374, 1488, 2976, 3096, 3144], "bonded_neighbours_Å": {"Mg47": "F121 2.01, F128 2.03, F118 2.04, F96 2.09, F111 2.14, C154 2.28", "F130": "B145 1.51, Mg22 2.14, Mg24 2.20", "B145": "F130 1.51, C146 1.56, C150 1.56", "C154": "H156 1.09, H157 1.09, H155 1.10, Mg47 2.28"}, "bader_charges_e": {"Mg47": 1.77, "F130": -0.89, "B145": 2.07, "C154": -0.5}, "gap_eV": {"r²SCAN+rVV10": 3.72, "HSE06-D3(BJ)": 4.43}, "dipole_e_Å": 0.32}, {"state": "the path's end", "is": "a minimum", "energy_eV": 1.22, "lengths_Å": {"C154–Mg47": 2.41, "B145–F130": 1.42, "B145–C154": 3.55}, "stiff_vibrations_per_cm": [1342, 1430, 1446, 2890, 2981, 3028], "bonded_neighbours_Å": {"Mg47": "F121 1.98, F96 2.02, F111 2.03, F118 2.04, F128 2.04, C154 2.41", "F130": "B145 1.42, Mg24 2.17, Mg22 2.24", "B145": "F130 1.42, C150 1.54, C146 1.54", "C154": "H157 1.10, H155 1.10, H156 1.11, Mg48 2.29, Mg47 2.41"}, "bader_charges_e": {"Mg47": 1.78, "F130": -0.89, "B145": 2.19, "C154": -0.65}, "gap_eV": {"r²SCAN+rVV10": 3.71, "HSE06-D3(BJ)": 4.53}, "dipole_e_Å": 0.6, "other_bonds_since_the_reactants": "Mg48–C154 formed"}, {"state": "the surface after the step", "is": "a minimum", "lengths_Å": {"C154–Mg47": 2.38}, "stiff_vibrations_per_cm": [1430, 1452, 2897, 2990, 3045], "bonded_neighbours_Å": {"Mg47": "F121 1.99, F96 2.03, F118 2.04, F128 2.05, F111 2.06, C154 2.38", "C154": "H157 1.10, H155 1.10, H156 1.11, Mg48 2.27, Mg47 2.38"}, "bader_charges_e": {"Mg47": 1.78, "C154": -0.68}, "gap_eV": {"r²SCAN+rVV10": 3.45, "HSE06-D3(BJ)": 4.29}, "band_edges_from_the_vacuum_eV": {"r²SCAN+rVV10": {"highest_filled": -5.91, "lowest_empty": -2.46}, "HSE06-D3(BJ)": {"highest_filled": -6.55, "lowest_empty": -2.27}}, "dipole_e_Å": 0.08, "other_bonds_since_the_reactants": "Mg48–C154 formed"}, {"state": "the leaving gas", "is": "a molecule of BC₂H₆F", "lengths_Å": {"B145–F130": 1.34}, "stiff_vibrations_per_cm": [1309], "bonded_neighbours_Å": {"F130": "B145 1.34", "B145": "F130 1.34, C150 1.56, C146 1.56"}, "bader_charges_e": {"F130": -0.85, "B145": 2.22}, "homo_lumo_gap_eV": {"r²SCAN+rVV10": 6.97, "HSE06-D3(BJ)": 7.8}}]}, "structures": {"about": "Positions in Å of the reacting groups and the atoms that hold them, with the vacuum along +z. The minima and saddles are r²SCAN+rVV10's. The slab is periodic in its plane, so two bonded atoms may be printed a cell apart.", "the path's start": "Mg22 0.00 4.55 13.91; Mg24 0.01 7.59 13.91; Mg27 3.26 9.12 13.77; Mg47 3.26 3.03 13.70; Mg48 3.27 6.07 13.78; F96 2.02 4.53 13.85; F111 3.26 3.02 11.79; F118 4.49 1.51 13.90; F121 4.49 4.53 13.86; F128 2.03 1.51 13.91; F130 0.04 6.07 15.06; B145 2.57 7.54 16.92; C146 1.35 7.51 17.89; H147 0.66 8.34 17.73; H148 0.79 6.57 17.86; H149 1.74 7.62 18.91; C150 3.14 8.94 16.46; H151 3.34 9.57 17.34; H152 4.09 8.92 15.91; H153 2.34 9.48 15.95; C154 3.21 6.18 16.45; H155 4.16 6.25 15.90; H156 3.43 5.54 17.31; H157 2.43 5.61 15.93", "the saddle": "Mg22 -0.03 4.47 13.69; Mg24 0.00 7.65 13.84; Mg27 3.25 9.09 13.69; Mg47 3.20 3.12 14.03; Mg48 3.25 6.03 13.68; F96 1.90 4.64 13.43; F111 3.26 2.99 11.89; F118 4.46 1.52 13.97; F121 4.53 4.59 13.66; F128 1.98 1.50 13.89; F130 0.29 5.94 15.21; B145 0.89 5.74 16.58; C146 -0.04 4.90 17.50; H147 -0.88 5.54 17.81; H148 -0.45 4.01 17.03; H149 0.48 4.61 18.42; C150 1.70 6.99 17.04; H151 2.27 6.77 17.95; H152 2.40 7.40 16.31; H153 1.00 7.80 17.28; C154 2.70 4.22 15.96; H155 3.10 5.24 15.83; H156 2.97 3.93 16.97; H157 1.62 4.12 15.81", "the path's end": "Mg22 -0.03 4.45 13.66; Mg24 0.01 7.69 13.77; Mg27 3.26 9.05 13.71; Mg47 3.25 3.18 13.87; Mg48 3.29 5.92 13.90; F96 1.86 4.56 13.37; F111 3.23 2.95 11.85; F118 4.48 1.55 13.93; F121 4.62 4.53 13.37; F128 2.01 1.56 13.95; F130 0.04 6.07 15.21; B145 0.12 6.07 16.63; C146 -0.84 5.08 17.30; H147 -1.85 5.14 16.89; H148 -0.50 4.06 17.06; H149 -0.89 5.19 18.38; C150 1.09 7.11 17.23; H151 1.32 6.92 18.27; H152 2.02 7.18 16.66; H153 0.61 8.09 17.15; C154 3.26 4.63 15.80; H155 3.92 5.30 16.37; H156 3.76 3.66 16.03; H157 2.32 4.57 16.38"}, "notes_on_the_results": {"doubts": ["This path leaves the surface 0.47 eV above its lowest form, so its reaction energy, and any rise to its products, overstate what the exchange has to cost."]}, "run_times": ["search for a molecule's low forms with the learned potential OrbMol-v2, 2 runs (10 to 13 atoms): 18 to 21 s each on 8 vCPUs (AMD EPYC).", "search for the step's paths with the learned potential PET-MAD and D3(BJ) (157 atoms): 6,206 s on 16 vCPUs (AMD EPYC).", "r²SCAN+rVV10 relaxation, with the learned potential PET-MAD choosing the steps, 12 runs (144 to 157 atoms): 34 to 394 s each on 16 vCPUs (AMD EPYC, Intel Xeon).", "r²SCAN+rVV10 single point, with a search for lower electronic states, 15 runs (144 to 157 atoms): 54 to 251 s each on 16 vCPUs (AMD EPYC, Intel Xeon, Intel Xeon Platinum 8124M).", "r²SCAN+rVV10 relaxation of a molecule in the DFT code, with the learned potential PET-MAD choosing the steps, 3 runs (10 to 13 atoms): 31 to 85 s each on 8 vCPUs (AMD EPYC, Intel Xeon).", "r²SCAN+rVV10 single point of a molecule in the DFT code, with a search for lower electronic states, 5 runs (10 to 13 atoms): 42 to 61 s each on 8 vCPUs (AMD EPYC, AMD EPYC 9755, Intel Xeon).", "r²SCAN+rVV10 search for saddles and their ends in the DFT code, with the learned potential PET-MAD choosing the steps (157 atoms): 840 s on 16 vCPUs (AMD EPYC).", "rev-vdW-DF2 single point of a molecule in the DFT code, with a search for lower electronic states, 4 runs (10 to 13 atoms): 19 to 44 s each on 8 vCPUs (AMD EPYC, AMD EPYC 9755).", "RPBE single point of a molecule in the DFT code, with a search for lower electronic states, 4 runs (10 to 13 atoms): 9 to 26 s each on 8 vCPUs (AMD EPYC, AMD EPYC 9755).", "HSE06-D3(BJ) single point of a molecule in the DFT code, with a search for lower electronic states, 4 runs (10 to 13 atoms): 21 to 54 s each on 8 vCPUs (AMD EPYC).", "ωB97M-V single point of a molecule in the DFT code, with a search for lower electronic states, 2 runs (10 to 13 atoms): 53 to 58 s each on 8 vCPUs (AMD EPYC).", "rev-vdW-DF2 single point, with a search for lower electronic states, 3 runs (144 to 147 atoms): 40 to 110 s each on 16 vCPUs (AMD EPYC, Intel Xeon).", "RPBE single point, with a search for lower electronic states, 3 runs (144 to 147 atoms): 31 to 68 s each on 16 vCPUs (AMD EPYC, Intel Xeon).", "HSE06-D3(BJ) single point, with a search for lower electronic states (144 atoms): 401 s on 16 vCPUs (Intel Xeon).", "ωB97M-V single point, with a search for lower electronic states (144 atoms): 1,090 s on 16 vCPUs (Intel Xeon).", "rev-vdW-DF2 single points on 4 structures in the DFT code, with a search for lower electronic states (157 atoms): 339 s on 16 vCPUs (AMD EPYC).", "RPBE single points on 4 structures in the DFT code, with a search for lower electronic states (157 atoms): 184 s on 16 vCPUs (AMD EPYC).", "HSE06-D3(BJ) single points on 4 structures in the DFT code, with a search for lower electronic states (157 atoms): 64 s on one H100.", "ωB97M-V single points on 4 structures in the DFT code, with a search for lower electronic states (157 atoms): 132 s on one H100.", "r²SCAN+rVV10 force constants by finite differences in the DFT code, 5 runs (144 to 157 atoms): 532 to 1,626 s each on 16 vCPUs (AMD EPYC, Intel Xeon).", "r²SCAN+rVV10 force constants by finite differences in the DFT code, 2 runs (10 to 13 atoms): 78 to 312 s each on 8 vCPUs (AMD EPYC, AMD EPYC 9755).", "search for bound states with the learned potential PET-MAD and D3(BJ) (157 atoms): 373 s on 16 vCPUs (Intel Xeon).", "HSE06-D3(BJ) single point, with a search for lower electronic states (144 atoms): 17 s on one H100.", "ωB97M-V single point, with a search for lower electronic states, 2 runs (144 to 147 atoms): 32 to 35 s each on one H200.", "search for low forms with the learned potential PET-MAD and D3(BJ) (147 atoms): 1,009 s on 16 vCPUs (AMD EPYC).", "HSE06-D3(BJ) single point, with a search for lower electronic states (147 atoms): 17 s on one H200.", "r²SCAN+rVV10 relaxation of a molecule in the DFT code, with the learned potential OrbMol-v2 choosing the steps, 2 runs (10 to 13 atoms): 19 to 30 s each on 16 vCPUs (AMD EPYC).", "a run of the DFT code that needed more memory, 2 runs (10 to 13 atoms): 47 to 98 s each on 8 vCPUs (AMD EPYC).", "ωB97M-V single point of a molecule in the DFT code, with a search for lower electronic states, 2 runs (10 to 13 atoms): 16 to 26 s each on one H200."]}